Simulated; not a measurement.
{"formula": "Na3NpO4(O2)", "space_group": "P2_1/c", "property": "Bader charges", "method": {"name": "r²SCAN, with Bader's analysis of the density", "program": "our DFT code", "known_error": "In our tests on over 100 crystals, our DFT code's and VASP's mean charges of an element differed by 0.01 e in the median, and by about 0.3 e at most, in perchlorates, where our DFT code's match a calculation with all the electrons."}, "notes": ["Sites are numbered by element in the order of the structure's list, and are given only where an element's atoms differ by 0.05 e or more.", "A Bader charge is not an oxidation state: in a salt it's usually smaller, and in an alloy it also counts how the atoms share the space.", "Our own script averages the atoms' charges, and gives any maximum of the density on a bond between two like atoms of a non-metal or metalloid to those atoms.", "The values leave out spin–orbit coupling.", "The remaining notes are on the crystal's structure and ground state.", "Where empty 5f levels set the gap, that in r²SCAN can be far narrower than a hybrid functional's, and we haven't tested it against measurement.", "With spin–orbit coupling a gap in r²SCAN is usually too narrow, so it needn't be nearer the real one than the gap without."], "structure": {"cell": {"a": 5.318, "b": 6.102, "c": 9.937, "beta": 122.03}, "sites": [["Na", "2a", 0, 0, 0], ["Na", "4e", 0.2456, 0.0512, 0.7676], ["Np", "2d", 0.5, 0, 0.5], ["O", "4e", 0.1015, 0.5929, 0.0205], ["O", "4e", 0.2332, 0.0488, 0.2755], ["O", "4e", 0.4587, 0.2029, 0.0341]], "relaxed_in": "r²SCAN", "starting_structure": "a calculated one from the Alexandria database"}, "values": {"mean_charges_e": {"Na": 0.89, "Np": 2.89, "O": -0.93}, "charges_of_unlike_sites_e": {"O1": -0.69, "O2": -1.08, "O3": -1.02}, "mean_basin_volumes_Å3": {"Na": 8.8, "Np": 13.6, "O": 16.1}}, "ground_state": {"method": "r²SCAN", "program": "our DFT code", "energy_above_hull_meV_per_atom": 81, "magnetic_order": "none"}, "run_times": {"this_property": ["Our DFT code, r²SCAN single point with Bader charges (20 atoms, 140 k-points): 20 s on 16 vCPUs (Intel Xeon)."]}}